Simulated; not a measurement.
{"formula": "LaInO3", "space_group": "Pnma", "property": "relaxed structure and ground state", "method": {"name": "SCAN", "program": "VASP 6.6.1", "in_general": "The crystal is relaxed with density functional theory in VASP, a plane-wave PAW code, using SCAN, a meta-GGA functional, with spin. DFT starts from a learned potential's guess (PET-MAD or PET-OMat) where that lies near the starting structure, and from the starting structure too where the guess goes far. A few collinear magnetic orders are tried wherever a moment survives, and the relaxation keeps the starting symmetry unless such an order lowers it. All this is at 0 K, for perfectly ordered crystals, without zero-point energy, spin–orbit coupling, a Hubbard U or long-range dispersion forces. VASP gives the energies, forces and stresses, and our own optimiser moves the atoms and the cell, with the stress corrected for the finite cutoff."}, "structure": {"cell": {"a": 5.929, "b": 8.239, "c": 5.724}, "sites": [["La", "4c", 0.0512, 0.25, 0.485], ["In", "4a", 0, 0, 0], ["O", "4c", 0.4549, 0.25, 0.6146], ["O", "8d", 0.1985, 0.5606, 0.6961]], "relaxed_in": "SCAN", "starting_structure": "a measured one from the Crystallography Open Database", "before_relaxation": {"space_group": "Pnma", "cell": {"a": 5.94, "b": 8.216, "c": 5.723}, "sites": [["La", "4c", 0.0551, 0.25, 0.4831], ["In", "4a", 0, 0, 0], ["O", "4c", 0.471, 0.25, 0.615], ["O", "8d", 0.209, 0.5623, 0.692]]}}, "values": {"volume_Å3_per_atom": 13.98, "density_g_per_cm3": 7.17, "formation_energy_eV_per_atom": -2.815, "band_gap_eV": 3.48, "least_direct_gap_eV": 3.48, "magnetic_order": "none"}, "measured": ["Measured at 295 K: a = 5.940 Å, b = 8.216 Å and c = 5.723 Å (Park et al., Acta Crystallographica C, 2003; COD 2013696). The relaxed volume is 0.1% larger. In the measured cell, the relaxed fractional coordinates put every atom within 0.10 Å of its measured place."], "notes_on_the_results": {"notes": ["Relaxed LaInO₃: space group Pnma, 20 atoms in the primitive cell, 13.98 Å³ per atom, 7.17 g/cm³", "Neighbours: La has 8 O at 2.36 to 2.96 Å [1 more O at 3.48 Å]. In has 6 O (2 at 2.16, 2 at 2.17 and 2 at 2.18 Å) [InO₆ octahedron]. O1 has 2 In at 2.18 Å and 2 La at 2.36 and 2.51 Å. O2 has 2 In at 2.16 and 2.17 Å (144° apart) and 3 La (1 at 2.39, 1 at 2.72 and 1 at 2.96 Å). The shortest La–In distance is 3.37 Å.", "Formation energy: −2.815 eV per atom, from double hcp La (space group P6_3/mmc), tetragonal In (space group I4/mmm) and O₂ molecules.", "Magnetism: no moments survive from a start with parallel spins.", "Band gap (SCAN): 3.48 eV, direct, at Γ."]}, "run_times": {"this_calculation": ["VASP, SCAN single point, 2 runs (20 atoms): 67 min (24 k-points, spin-polarised, light settings) and 1.7 h (72 k-points) on 4 vCPUs (AMD EPYC).", "The learned potential PET-OMat, finite-difference Hessian to precondition DFT's relaxation (20 atoms): 11 s on 4 vCPUs (AMD EPYC).", "VASP, SCAN relaxation (20 atoms, 24 k-points, 4 steps): 19 min on 16 vCPUs (AMD EPYC).", "VASP, SCAN single point with band energies (20 atoms, 36 k-points, bands at 76 k-points): 17 min on 16 vCPUs (AMD EPYC).", "Together these used 21 vCPU-hours."]}}